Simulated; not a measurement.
{"formula": "Nb2Co2Ga", "space_group": "P4/mbm", "property": "orbital make-up of the electronic states", "method": {"name": "r²SCAN, with Löwdin's projections of the states", "program": "our DFT code", "known_error": "In our tests on 61 crystals, our DFT code and VASP agreed within 0.05 eV on a centre and 1 point on a share nine times in ten, but another choice of orbitals often changes a share by 10 to 60% of itself, and typically moves a centre by 0.1 eV, or by 0.3 for an early metal's d and 0.7 for a metal's p."}, "notes": ["Our DFT code projects the states on free atoms' orbitals, made orthogonal by Löwdin's method, and our own script averages over energy, so counts and shares are approximate.", "A shell's centre is the mean energy of the middle 80% of its filled states, over all its element's atoms, and its marks are the means around their 10% and 90% points. Its count includes its share of the bonds, so a formally empty shell has one too.", "Energies are from the Fermi level, and states are counted down to −12 eV, or −17 for Nb 4d, Ga 4s and Ga 4p. A shell may have gaps between its marks, so its centre is a mean and needn't be a level. Weight in a distant band can pull a mark far out, and the centre too.", "Densities of states are of both spins, and are converged to about 5%, except beside narrow peaks and in dips. Those at the Fermi level are averaged over about 0.1 eV, so beside a steep edge they take in its tail.", "The rest of the states lies in shells that aren't named, such as most elements' outer s, or in no orbital, as between the atoms. Most metals' empty p shells aren't projected on, so their neighbours' counts and shares take in part of that weight.", "The remaining notes are on the crystal's structure and ground state.", "r²SCAN puts the magnetic metals Cr, Fe and Co too low in energy beside many of their compounds, so one that has been made can seem unstable, most of all where that element is among its competing phases.", "r²SCAN can give a metal moments that are too large, or that the real one lacks, and can choose the wrong order."], "values": {"filled_shells": {"Nb 4d": {"electrons_per_atom": 4.3, "centre_eV": -2.85, "lower_mark_eV": -5.1, "upper_mark_eV": -0.8}, "Co 3d": {"electrons_per_atom": 7.8, "centre_eV": -2.4, "lower_mark_eV": -4.0, "upper_mark_eV": -0.9}, "Ga 4s": {"electrons_per_atom": 1.1, "centre_eV": -7.33, "lower_mark_eV": -8.9, "upper_mark_eV": -3.3}, "Ga 4p": {"electrons_per_atom": 2.4, "centre_eV": -3.4, "lower_mark_eV": -6.2, "upper_mark_eV": -0.8}}, "states_at_the_fermi_level_per_eV_per_atom": 0.43, "mean_states_per_eV_per_atom_in_ranges_from_the_fermi_level": {"−1.5 to 0 eV": 0.9, "−0.3 to 0 eV": 0.46, "0 to 0.3 eV": 0.45, "0 to 1.5 eV": 0.81}, "shares_at_the_fermi_level_percent": {"Nb 4d": 45, "Co 3d": 34, "Ga 4p": 10, "Ga 4s": 1, "the rest": 10}, "states_at_the_fermi_level_per_eV_per_atom_of_its_element": {"Nb 4d": 0.48, "Co 3d": 0.36, "Ga 4s": 0.02, "Ga 4p": 0.21}}, "structure": {"cell": {"a": 6.825, "c": 3.094}, "sites": [["Nb", "4g", 0.1718, 0.6718, 0], ["Co", "4h", 0.3709, 0.8709, 0.5], ["Ga", "2b", 0, 0, 0.5]], "relaxed_in": "r²SCAN", "starting_structure": "a calculated one from the Alexandria database"}, "ground_state": {"method": "r²SCAN", "program": "our DFT code", "energy_above_hull_meV_per_atom": 126, "magnetic_order": "antiferromagnetic"}, "notes_on_the_results": {"notes": ["Within 1.5 eV of the Fermi level the density of states, per eV and atom and averaged over about 0.1 eV, is highest (1.58) at the lower end of that range. Within 1.5 eV of the Fermi level it is lowest (0.42) at +0.05 eV."]}, "run_times": {"this_property": ["Our DFT code, r²SCAN single point with density of states, 2 runs (10 atoms, 275 k-points, 2,100-point k-mesh for the density of states, spin-polarised): 50 to 97 s each on 16 vCPUs (Intel Xeon)."]}}